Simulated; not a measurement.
{"title": "The resistivity that dilute O adds to IrAl", "method": "Plane-wave PAW DFT in our DFT code, at 570 eV with a Fermi–Dirac smearing of 0.1 eV. In a small cell of 64 sites, r²SCAN relaxed each defect from one or more shaken starts with no symmetry, and the lowest end was searched for lower electronic and magnetic states in each functional but LAK, which is run without spin, and only where r²SCAN finds no moment. A moment that gains under 0.01 eV is dropped. That form, and up to two within 0.2 eV of it, were then relaxed with their symmetry held in a large cell of 216 sites at the crystal's own lattice, which chose between them. The resistivity is that of a lone defect in the infinite metal, to all orders in the large cell's self-consistent potential (on 3×3×3 k-points), and is averaged over its equivalent sites and orientations. One at.% is one defect for each 100 of the crystal's atoms. At the Al site, a separate search in that small cell began with the guest in holes beside the empty site, or in the place of an unlike neighbour that had moved onto it. A few of its lowest new ends were further starts, and were ranked in the large cell too. One is taken if it's lower by about 0.02 eV or more. At the Al site, a lower form of another sort, with the guest well off that site or a host atom off its own, is given separately, as a pair. Its gain is from the final runs, while the energies of the next lowest ends are the relaxations', so the two can differ. PBEsol, RPBE and LAK take the same structure, scaled to their own volume of the crystal. It's the cold, dilute limit, with no phonons, clusters or Kondo effect, and with no spin–orbit coupling unless that is named.", "our tests": "In our r²SCAN tests on about ten symmetric defects in six good metals, a denser mesh or a smearing of 0.04 eV changed the resistivity by at most 2%, and a cell of half the size by at most 4% (or 5% for one very weak scatterer). On 28 impurities' places, about twice as many fresh starts of the same kinds found nothing lower by more than about 0.01 eV, but other kinds of start often did. The functionals' spread is no bound on the error. Every guest between the sites also had a separate search, which began with it in a host atom's place. That found a lower form for about one in twelve, all in compounds, and their records give that form or tell of it. About half of all the guests between the sites also had a wider search in VASP, which led to a form lower than ours for about 4% of them, so some of the rest probably have one too. Where H, B, C, N, O, F, P, S, Cl or Ar stands for a host atom, it was also searched from farther off that site. That found a lower form or pair at about one site in five, as their records say. Other guests had that search only in a few roomy hosts. About 600 of the searched sites also had a wider search in VASP, which led to a still lower form or pair at about 4% of them, so some of the rest probably have one too.", "lab check": "This method passed its lab check on elemental metals. The main method differed from the measured residual resistivities of 67 solutes and vacancies, in 12 elemental metals, by 30% on average, where our limit for passing is 35%. The 6 vacancies were off by a factor of 1.6 on average (5 too high), and the 12 solutes in cobalt by a factor of 1.6 on average (11 too low). The worst was a magnetic solute, too low by a factor of 4.9 in r²SCAN, but within a quarter in three other functionals. The main method differed from 6 less certain values, among them Ru's only two, by a factor of 2.3 on average. We found no measurement for Rh, Ir or a compound.", "host": {"formula": "IrAl", "structure": "CsCl type", "space group": "Pm-3m (221)", "a, b and c in r²SCAN, Å": [2.994, 2.994, 2.994]}, "defects": [{"defect": "O between the sites", "the added resistivity in the dilute limit, in µΩ·cm per at.%, as a mean over directions": {"r²SCAN": 33.9, "PBEsol": 28.2, "RPBE": 25.5, "LAK": 42.8}, "the methods' range, as % of their mean": 53, "that resistivity from the small cell, in r²SCAN": {"relaxed": 36.5, "relaxed, with spin–orbit coupling": 43.3}, "the relaxed defect, in r²SCAN": {"nearest atoms' distances from it, Å (and those of their sites in the perfect crystal)": ["2 Al at 1.80 (1.72)", "2 Ir at 2.02 (1.63)"], "largest move of a host atom, Å": 0.39, "swelling of the crystal at a fixed number of sites, Å³, from the stress": 12.3, "Bader charge, e": -1.49, "host atoms' median Bader charges, e": {"Ir": -2.32, "Al": 2.33}}, "search": {"starts": 5, "of which ended in this form": 5}, "doubts": ["Some of these results are doubtful; see the notes after them."], "notes_on_the_results": {"doubts": ["Spin–orbit coupling, which these values lack, raises the small cell's by 19%."]}}, {"defect": "O bound to a vacancy on the Ir site", "the added resistivity in the dilute limit, in µΩ·cm per at.%, as a mean over directions": {"r²SCAN": 22.3, "PBEsol": 21.1, "RPBE": 20.6, "LAK": 25.0}, "the methods' range, as % of their mean": 20, "that resistivity from the small cell, in r²SCAN": {"relaxed": 21.3, "with the host's atoms left on their sites": 27.0, "relaxed, with spin–orbit coupling": 27.7}, "the relaxed defect, in r²SCAN": {"nearest atoms' distances from it, Å (and those of their sites in the perfect crystal)": ["4 Al at 2.00 (2.14)", "1 Ir at 2.10 (1.82)"], "largest move of a host atom, Å": 0.28, "distance from the site's middle, Å": 1.17, "swelling of the crystal at a fixed number of sites, Å³, from the stress": -2.6, "Bader charge, e": -1.66, "host atoms' median Bader charges, e": {"Ir": -2.32, "Al": 2.33}}, "search": {"starts": 6, "of which ended in this form": 6}, "doubts": ["Some of these results are doubtful; see the notes after them."], "notes_on_the_results": {"doubts": ["Its r²SCAN energy of formation is about 0.4 eV lower than in the small cell, and so may not have converged.", "Spin–orbit coupling, which these values lack, raises the small cell's by 30%."]}}, {"defect": "O beside a vacancy on the Al site", "the added resistivity in the dilute limit, in µΩ·cm per at.%, as a mean over directions": {"r²SCAN": 41.1, "PBEsol": 40.1, "RPBE": 39.6, "LAK": 46.3}, "the methods' range, as % of their mean": 16, "that resistivity from the small cell, in r²SCAN": {"relaxed": 41.7, "with the host's atoms left on their sites": 29.4, "relaxed, with spin–orbit coupling": 47.3}, "the relaxed defect, in r²SCAN": {"nearest atoms' distances from it, Å (and those of their sites in the perfect crystal)": ["1 Al at 1.79 (1.77)", "2 Ir at 1.99 (1.71)"], "largest move of a host atom, Å": 0.32, "distance from the site's middle, Å": 1.53, "swelling of the crystal at a fixed number of sites, Å³, from the stress": 2.3, "Bader charge, e": -1.25, "host atoms' median Bader charges, e": {"Ir": -2.31, "Al": 2.33}}, "search": {"starts": 6, "of which ended in this form": 6}, "doubts": ["Some of these results are doubtful; see the notes after them."], "notes_on_the_results": {"doubts": ["Its r²SCAN energy of formation is about 0.3 eV lower than in the small cell, and so may not have converged.", "In r²SCAN it's only metastable, since the same atoms are 0.55 eV lower as a pair: O at a vacancy of Ir, near Ir on the Al site."]}}], "lower pairs": [{"defect": "O at a vacancy of Ir, near Ir on the Al site", "the added resistivity in the dilute limit, in µΩ·cm per at.%, as a mean over directions": {"r²SCAN": 111.0, "PBEsol": 104.0, "RPBE": 101.0, "LAK": 127.0}, "the methods' range, as % of their mean": 23, "its energy less that of O beside a vacancy on the Al site, which has the same atoms, eV": {"r²SCAN": -0.55, "PBEsol": -0.74, "RPBE": -0.58}, "that resistivity from the small cell, in r²SCAN": {"relaxed": 108.0, "relaxed, with spin–orbit coupling": 127.0}, "the relaxed defect, in r²SCAN": {"nearest atoms' distances from it, Å (and those of their sites in the perfect crystal)": ["1 Al at 1.96 (2.13)", "1 Al at 1.99 (2.15)", "2 Al at 2.03 (2.14)", "1 Ir at 2.08 (1.80)"], "largest move of a host atom, Å": 2.16, "distance from the site's middle, Å": 3.42, "its distance from the nearest site, which is Ir's, Å": 1.19, "host atoms that moved over 1 Å": ["Ir by 2.16 Å, to 0.44 Å from the nearest site, which is Al's"], "swelling of the crystal at a fixed number of sites, Å³, from the stress": -0.3, "Bader charge, e": -1.65, "host atoms' median Bader charges, e": {"Ir": -2.31, "Al": 2.33}}, "search": {"starts": 8, "of which ended in this form": 1, "next lowest ends, in r²SCAN": [{"eV higher, in the large cell": 0.28, "nearest atoms": {"Al": 2, "Ir": 2}, "shortest distance, Å": 1.83}, {"eV higher, in the large cell": 0.56, "nearest atoms": {"Al": 1, "Ir": 2}, "shortest distance, Å": 1.79}]}, "doubts": ["Some of these results are doubtful; see the notes after them."], "notes_on_the_results": {"doubts": ["Its r²SCAN energy of formation is about 0.6 eV lower than in the small cell, and so may not have converged.", "Spin–orbit coupling, which these values lack, raises the small cell's by 18%."]}}], "where it sits": {"about": "Each place's energy over the lowest one's, in eV, with any host atom that it replaces returned to the crystal. Vibrations are left out, and this doesn't say how much dissolves. Those of the lower pairs that have a displaced host atom are left out of all this, and can be the lowest near a bound. The energies depend on the host's chemical potentials, and are given at the two outer bounds, where one of its own point defects costs nothing. A compound that forms a second phase first can stop an eV or more short of either. A functional is left out if those defects lack it, or if in it they would form by themselves. A place that is lowest at both bounds is lowest at any composition, and otherwise these don't settle it.", "at the bound that is rich in Ir": {"between the sites": {"PBEsol": 2.36}, "bound to a vacancy on the Ir site": {"PBEsol": 0.0}, "beside a vacancy on the Al site": {"PBEsol": 2.43}}, "at the bound that is rich in Al": {"between the sites": {"PBEsol": 2.53}, "bound to a vacancy on the Ir site": {"PBEsol": 0.0}, "beside a vacancy on the Al site": {"PBEsol": 2.76}}, "halfway between those": {"between the sites": {"PBEsol": 2.44}, "bound to a vacancy on the Ir site": {"PBEsol": 0.0}, "beside a vacancy on the Al site": {"PBEsol": 2.59}}}, "series": ["The resistivity of O between the sites in conductors for wiring", "The resistivity of foreign atoms between the sites of IrAl", "The resistivity of O in place of an atom in conductors for wiring", "The resistivity of foreign atoms on the Ir site of IrAl", "The resistivity of foreign atoms on the Al site of IrAl", "The resistivity of O paired with a vacancy or a displaced atom in conductors for wiring"], "structures, in r²SCAN": {"crystal": {"primitive vectors, Å": [[2.9939, 0.0, 0.0], [0.0, 2.9939, 0.0], [0.0, 0.0, 2.9939]], "atoms, Å": ["Ir 0 0 0", "Al 1.497 1.497 1.497"], "supercell, in primitive vectors": [[3, 3, 3], [-3, 3, -3], [-3, -3, 3]]}, "O between the sites": {"place in the crystal, Å": [0.0, 0.655, 1.497], "nearest atoms, from there": ["O 0 0 0", "Al -1.549 0.92 0", "Al 1.549 0.92 0", "Ir 0 -0.738 -1.88", "Ir 0 -0.738 1.88", "Al 1.483 -2.17 0", "Al -1.483 -2.17 0", "Ir 0 2.411 -1.564", "Ir 0 2.411 1.564", "Ir 2.955 -0.664 -1.514", "Ir 2.955 -0.664 1.514", "Ir -2.955 -0.664 -1.514", "Ir -2.955 -0.664 1.514", "Al -1.498 0.862 3.05", "Al 1.498 0.862 3.05", "Al 1.498 0.862 -3.05", "Al -1.498 0.862 -3.05", "Ir 0 -3.671 1.504", "Ir 0 -3.671 -1.504", "Al 1.519 -2.202 3.071", "Al 1.519 -2.202 -3.071", "Al -1.519 -2.202 3.071", "Al -1.519 -2.202 -3.071", "Ir 2.988 2.346 -1.509", "Ir -2.988 2.346 -1.509", "Ir -2.988 2.346 1.509", "Ir 2.988 2.346 1.509"]}, "O bound to a vacancy on the Ir site": {"place in the crystal, Å": [0.0, 0.0, 0.0], "nearest atoms, from there": ["O 0 1.172 0", "Al -1.405 1.374 1.405", "Al 1.405 1.374 1.405", "Al 1.405 1.374 -1.405", "Al -1.405 1.374 -1.405", "Al 1.424 -1.439 -1.424", "Al 1.424 -1.439 1.424", "Al -1.424 -1.439 -1.424", "Al -1.424 -1.439 1.424", "Ir 0 -3.025 0", "Ir 3.044 -0.029 0", "Ir -3.044 -0.029 0", "Ir 0 -0.029 3.044", "Ir 0 -0.029 -3.044", "Ir 0 3.272 0", "Ir 0 2.979 -2.963", "Ir 2.963 2.979 0", "Ir -2.963 2.979 0", "Ir 0 2.979 2.963", "Ir 2.992 -0.008 2.992", "Ir 2.992 -0.008 -2.992", "Ir -2.992 -0.008 2.992", "Ir -2.992 -0.008 -2.992", "Ir 0 -2.998 2.997", "Ir 0 -2.998 -2.997", "Ir 2.997 -2.998 0", "Ir -2.997 -2.998 0"]}, "O beside a vacancy on the Al site": {"place in the crystal, Å": [1.497, 1.497, 1.497], "nearest atoms, from there": ["O 0.688 1.367 0", "Ir -1.498 -1.487 -1.513", "Ir -1.498 -1.487 1.513", "Ir 1.515 -1.485 -1.542", "Ir 1.515 -1.485 1.542", "Ir -1.533 1.513 -1.606", "Ir -1.533 1.513 1.606", "Ir 1.504 1.472 -1.813", "Ir 1.504 1.472 1.813", "Al 0.019 -2.888 0", "Al -2.895 0.032 0", "Al 2.898 0.021 0", "Al -0.055 2.995 0", "Al -0.028 -0.038 3.024", "Al -0.028 -0.038 -3.024", "Al -2.959 2.949 0", "Al 2.963 -2.954 0", "Al -2.966 -2.961 0", "Al 2.97 2.961 0", "Al 0.001 -2.976 2.987", "Al 0.001 -2.976 -2.987", "Al -2.991 0.001 3.002", "Al -2.991 0.001 -3.002", "Al 3.011 -0.014 3.05", "Al 3.011 -0.014 -3.05", "Al -0.016 3.004 -3.059", "Al -0.016 3.004 3.059"]}, "O at a vacancy of Ir, near Ir on the Al site": {"place of the site that lost its atom, Å": [1.497, 1.497, 1.497], "nearest atoms, from there": ["Ir -0.228 -0.264 0.264", "Ir 1.497 1.488 -1.488", "Ir -1.495 1.503 -1.503", "Ir 1.513 -1.503 -1.515", "Ir 1.513 1.515 1.503", "Ir -1.508 -1.519 -1.644", "Ir -1.508 1.644 1.519", "Ir 1.655 -1.536 1.536", "Al -2.794 -0.106 0.106", "Al -0.071 -0.092 2.848", "Al -0.071 -2.848 0.092", "Al 2.974 -0.001 0.001", "Al 0.009 0.004 -2.978", "Al 0.009 2.978 -0.004", "O -2.689 -1.489 1.489", "Al -2.896 -0.067 2.92", "Al -2.896 -2.92 0.067", "Al -0.03 -2.939 2.939", "Al -0.002 2.976 -2.976", "Al 2.985 2.984 0.001", "Al 2.985 -0.001 -2.984", "Al -2.999 2.995 0.006", "Al -2.999 -0.006 -2.995", "Al 0.009 -3 -3.006", "Al 0.009 3.006 3", "Al 3.007 -3.001 -0.005", "Al 3.007 0.005 3.001", "Ir -1.463 -4.522 1.494", "Ir -1.463 -1.494 4.522", "Al -2.86 -2.888 2.888", "Ir -4.774 -1.496 1.496"]}}, "run_times": ["r²SCAN relaxation of the perfect crystal in our DFT code (2 atoms): 7 s on 8 vCPUs (AMD EPYC).", "r²SCAN relaxations from several starts, without symmetry, in our DFT code, 5 runs (64 to 65 atoms): 357 to 848 s each on 16 vCPUs (AMD EPYC, Intel Xeon).", "r²SCAN search for lower electronic states in our DFT code, 4 runs (64 to 65 atoms): 263 to 496 s each on 16 vCPUs (AMD EPYC, Intel Xeon).", "PBEsol stresses of the perfect crystal, for its volume, in our DFT code (2 atoms): 11 s on 8 vCPUs (AMD EPYC).", "PBEsol search for lower electronic states in our DFT code, 4 runs (64 to 65 atoms): 98 to 177 s each on 16 vCPUs (AMD EPYC).", "RPBE stresses of the perfect crystal, for its volume, in our DFT code (2 atoms): 11 s on 8 vCPUs (AMD EPYC).", "RPBE search for lower electronic states in our DFT code, 4 runs (64 to 65 atoms): 130 to 170 s each on 16 vCPUs (AMD EPYC).", "r²SCAN relaxation in our DFT code, 5 runs (216 to 217 atoms): 424 to 874 s each on 16 vCPUs (AMD EPYC, Intel Xeon).", "r²SCAN residual resistivity in our DFT code, 10 runs (64 to 217 atoms): 87 to 827 s each on 16 vCPUs (AMD EPYC, Intel Xeon).", "PBEsol residual resistivity in our DFT code, 3 runs (216 to 217 atoms): 380 to 722 s each on 16 vCPUs (AMD EPYC, Intel Xeon).", "RPBE residual resistivity in our DFT code, 3 runs (216 to 217 atoms): 376 to 616 s each on 16 vCPUs (AMD EPYC).", "LAK stresses of the perfect crystal, for its volume, in our DFT code (2 atoms): 12 s on 8 vCPUs (AMD EPYC).", "LAK residual resistivity in our DFT code, in which at least one calculation stopped for want of memory, 3 runs: 407 to 508 s each on 16 vCPUs (AMD EPYC, Intel Xeon).", "LAK residual resistivity in our DFT code, 2 runs (216 to 217 atoms): 32 to 33 s each on one H200.", "r²SCAN+SOC residual resistivity in our DFT code, 4 runs (64 to 65 atoms): 381 to 980 s each on 16 vCPUs (AMD EPYC, Intel Xeon).", "r²SCAN single point on the perfect supercell in our DFT code, 2 runs (64 to 216 atoms): 9 to 33 s each on 16 vCPUs (AMD EPYC).", "PBEsol single point on the perfect supercell in our DFT code (216 atoms): 27 s on 16 vCPUs (AMD EPYC).", "RPBE single point on the perfect supercell in our DFT code (216 atoms): 32 s on 16 vCPUs (AMD EPYC).", "r²SCAN stresses of the perfect crystal, for its volume, in our DFT code (2 atoms): 9 s on 8 vCPUs (AMD EPYC).", "LAK residual resistivity in our DFT code (216 atoms): 441 s on 16 vCPUs (AMD EPYC).", "PBEsol residual resistivity in our DFT code, in which at least one calculation stopped for want of memory: 578 s on 16 vCPUs (AMD EPYC).", "PBEsol residual resistivity in our DFT code (216 atoms): 21 s on one H200.", "RPBE residual resistivity in our DFT code, in which at least one calculation stopped for want of memory: 480 s on 16 vCPUs (Intel Xeon).", "RPBE residual resistivity in our DFT code (216 atoms): 25 s on one H100.", "LAK residual resistivity in our DFT code (216 atoms): 32 s on one H100."]}